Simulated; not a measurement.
{"formula": "BP", "space_group": "F-43m", "property": "Seebeck coefficient against doping and temperature", "of": {"carriers": "holes"}, "method": {"name": "Boltzmann equation at a constant relaxation time, on HSE06's bands with spin–orbit coupling, as our own script fitted them to its levels and r²SCAN's", "program": "The DFT code and BoltzTraP2 26.3.1", "known_error": "In our only tests with gaps over 1 eV in r²SCAN, on three oxides and TiCoSb, whose gaps reach 2.2 eV, it fell short of all 14 measured coefficients, typically by a third."}, "notes": ["BoltzTraP2 interpolated the bands from 272 k-points that symmetry leaves distinct, and misses further points near the edges by about 2 meV.", "Each mass is that of one parabolic band with as many holes and the same conductivity or Seebeck coefficient.", "While one sign of carrier conducts, the coefficient depends on how the relaxation time changes with energy, and not on its length. The second set of values has scattering in proportion to the density of states, which in doped crystals missed measurements by more, nearly always falling short, and sometimes had the wrong sign.", "The highest power factor is sought among the dopings of 10¹⁷ to 10²¹ per cm³ that give the coefficient the carriers' own sign, and leave the Fermi level within 0.5 eV of the gap.", "Doping only moves the Fermi level in the static crystal's bands, which is crude at 10²¹ per cm³. Phonon drag and polarons are left out, and whether the crystal can be so doped or so heated isn't calculated.", "The remaining notes are on the crystal's structure and ground state.", "The gap in r²SCAN is typically 20 to 30% too narrow, by our tests."], "caution": "Some of these results are doubtful; see the notes after them.", "values": {"net_doping_per_cm3": [1e+18, 1e+19, 1e+20, 1e+21], "seebeck_coefficient_microvolt_per_K": {"300 K": [510, 315, 141, 37], "600 K": [606, 409, 219, 71], "900 K": [660, 462, 268, 101]}, "seebeck_coefficient_with_scattering_by_density_of_states_microvolt_per_K": {"300 K": [434, 246, 100, 23], "600 K": [547, 351, 172, 46], "900 K": [606, 409, 220, 69]}, "conductivity_over_relaxation_time_1e18_per_ohm_m_s": {"300 K": [0.07, 0.7, 7.1, 70], "600 K": [0.071, 0.71, 7.1, 70], "900 K": [0.071, 0.71, 7.1, 69]}, "undoped_seebeck_coefficient_microvolt_per_K": {"900 K": -69}, "undoped_seebeck_coefficient_with_scattering_by_density_of_states_microvolt_per_K": {"900 K": 72}, "undoped_conductivity_over_relaxation_time_1e18_per_ohm_m_s": {"900 K": 9e-05}, "undoped_carriers_of_each_sign_per_cm3": {"900 K": 620000000000000.0}, "fermi_level_below_the_valence_band_top_eV": {"300 K": [-0.08, -0.02, 0.07, 0.31], "600 K": [-0.22, -0.1, 0.04, 0.3], "900 K": [-0.39, -0.21, -0.01, 0.29]}, "conductivity_mass_in_electron_masses": {"300 K": [0.4, 0.4, 0.4, 0.4], "600 K": [0.4, 0.4, 0.4, 0.41], "900 K": [0.4, 0.4, 0.4, 0.41]}, "seebeck_mass_in_electron_masses": {"300 K": [1.1, 1.1, 1.2, 1.2], "600 K": [1.2, 1.2, 1.2, 1.2], "900 K": [1.2, 1.2, 1.2, 1.2]}, "highest_power_factor_over_relaxation_time_1e10_W_per_m_K2_s": {"300 K": 14, "600 K": 41, "900 K": 73}, "doping_at_that_power_factor_per_cm3": {"300 K": 1e+20, "600 K": 3e+20, "900 K": 6e+20}, "seebeck_coefficient_at_that_power_factor_microvolt_per_K": {"300 K": 122, "600 K": 132, "900 K": 137}, "gap_of_these_bands_eV": 1.95}, "structure": {"cell": {"a": 4.537}, "sites": [["B", "4a", 0, 0, 0], ["P", "4c", 0.25, 0.25, 0.25]], "relaxed_in": "r²SCAN", "starting_structure": "a measured one from the Crystallography Open Database"}, "ground_state": {"method": "r²SCAN", "program": "dft", "energy_above_hull_meV_per_atom": 0, "magnetic_order": "none"}, "notes_on_the_results": {"notes": ["The bands are r²SCAN's, corrected by a fit to HSE06's own levels at 68 k-points. Near the edges the fit misses a point that is left out of it by about 2 meV, on average.", "The bands have a gap of 1.95 eV, against a gap of 1.40 eV in r²SCAN with spin–orbit coupling.", "Within 0.3 eV of their top, the valence bands have maxima at Γ (one valley, shared by 2 bands) and at Γ (one valley, 0.04 eV lower).", "The undoped values hang on the gap, and the coefficient above all on the assumption that electrons and holes have the same relaxation time. At 900 K the two sets disagree even in its sign, so the bands alone don't settle it. At 900 K they hold only for a perfect crystal, since a real one's defects can outnumber so few carriers. At 900 K the coefficient can be tens of μV/K off, since the sums count no state over 18 kT from the Fermi level. At 300 and 600 K the gap is too wide for the sums to give them."]}, "run_times": {"this_property": ["r²SCAN+SOC single point with band energies, 5 runs (2 atoms, 7×7×7 k-mesh): from 2 s (bands at 20 k-points) to 5 s (bands at 112 k-points) on 4 vCPUs, summing to 16 s.", "Gaussian-process model of a hybrid's correction to the bands, 3 runs: 1 to 2 s each on 4 vCPUs (AMD EPYC), summing to 5 s.", "HSE06+SOC single point with band energies, 2 runs (2 atoms, 7×7×7 k-mesh, light settings): 66 s (bands at 20 k-points) and 95 s (bands at 28 k-points) on 16 vCPUs (AMD EPYC).", "BoltzTraP2, band interpolation and Boltzmann transport (2 atoms, 10 bands, 272 irreducible k-points): 56 s on 4 vCPUs (AMD EPYC).", "BoltzTraP2, band interpolation and search for valleys (2 atoms, 10 bands, 272 irreducible k-points): 61 s on 4 vCPUs (AMD EPYC).", "Together these used 52 vCPU-minutes."]}}